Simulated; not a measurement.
{"formula": "CrP3O9", "space_group": "P2_1/c", "property": "magnetic ground state among collinear orders", "method": {"name": "r²SCAN+U (U = 1 eV on Cr)", "program": "dft", "known_error": "On oxides and halides with a U in our tests, it told rightly whether a magnet has a net moment or is an antiferromagnet in 158 of 184, missed measured ordered moments by 0.3 μB on average, and gave an order to 10 of 11 that really have none. Its competing phases and elements may have used one too. Put on one zero, their energies agreed within 0.13 meV per atom in nine of ten, but about one magnetic run in fifty ended in another state."}, "notes": ["The moments are spins alone, and a site's is that within a sphere whose radius is about 0.4 of its atom's shortest bond.", "In our tests on oxides, the gap in r²SCAN with a U missed measured ones by 0.5 eV on average, and was about as often too wide as too narrow."], "caution": "Some of these results are doubtful; see the notes after them.", "values": {"magnetic_order": "antiferromagnetic", "kind_of_order_is_decided_in_this_method": false, "net_moment_μB_per_formula_unit": 0.0, "site_moments_μB": {"Cr": [2.43, -2.43]}, "list_of_orders": [{"order": "the ground state's order (spins opposed in none of the Cr–Cr pairs at 5.07 Å, all at 5.42 Å and none at 6.25 Å)", "energy_meV_per_magnetic_atom": -0.2}, {"order": "spins opposed in none of the Cr–Cr pairs at 5.07 Å, half at 5.42 Å and none at 6.25 Å", "energy_meV_per_magnetic_atom": -0.1}, {"order": "parallel spins", "energy_meV_per_magnetic_atom": 0}, {"order": "spins opposed in half of the Cr–Cr pairs at 5.07 Å, half at 5.42 Å and 1/6 at 6.25 Å", "energy_meV_per_magnetic_atom": 0.1}, {"order": "spins opposed in all of the Cr–Cr pairs at 5.07 Å, all at 5.42 Å and 1/3 at 6.25 Å", "energy_meV_per_magnetic_atom": 0.2}]}, "structure": {"cell": {"a": 6.249, "b": 15.288, "c": 8.342, "beta": 105.94}, "sites": [["Cr", "4e", 0.1181, 0.1371, 0.376], ["P", "4e", 0.1498, 0.0444, 0.7208], ["P", "4e", 0.2067, 0.1609, 0.0161], ["P", "4e", 0.4126, 0.6127, 0.208], ["O", "4e", 0.0531, 0.0111, 0.3397], ["O", "4e", 0.0666, 0.1533, 0.1339], ["O", "4e", 0.1621, 0.0744, 0.9051], ["O", "4e", 0.1729, 0.1221, 0.6193], ["O", "4e", 0.183, 0.2377, 0.9047], ["O", "4e", 0.1976, 0.6595, 0.1442], ["O", "4e", 0.3698, 0.5138, 0.2536], ["O", "4e", 0.4339, 0.1124, 0.4002], ["O", "4e", 0.4648, 0.1518, 0.113]], "relaxed_in": "r²SCAN+U (U = 1 eV on Cr)", "starting_structure": "a measured one from the Crystallography Open Database"}, "ground_state": {"method": "r²SCAN+U", "program": "dft", "energy_above_hull_meV_per_atom": 0}, "notes_on_the_results": {"notes": ["By their coarse meshes of k-points, the list's energies can be several meV off.", "The lowest orders that were compared lie within 1 meV per magnetic atom of each other, so in this method the crystal would order only below about 10 K, if at all, unless other pairs of spins couple more strongly.", "The magnetic order is undecided, since the lowest states are too close to rank with confidence. One of them has a net moment of 3.0 μB per formula unit, and the values are for another. Spins are parallel out to 5.07 Å, and opposed in all of the Cr–Cr pairs at 5.42 Å and in none at 6.25 Å. The spins form (010) layers 3.5 to 4.2 Å apart, two up and two down.", "This is the lowest state found from 14 collinear starts. The list's distances and energies, per Cr, are from rougher runs with fewer k-points, on the structure relaxed from parallel spins. With the full k-points, and relaxed only where that promised a gain, this state lies 0.2 meV per Cr below parallel spins. Relaxing this order promised next to no gain, so its structure is the one to which the parallel start relaxed. The gap depends on the order: in r²SCAN+U and on the same k-points, another state, with a net moment of 3.0 μB per formula unit, has a gap that is 0.07 eV narrower. In the rougher runs, an opposed order at +0.9 meV per Cr has a gap in r²SCAN+U that is 0.30 eV wider than parallel spins'. The list leaves out further states, from +0.4 up."]}}